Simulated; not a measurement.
{"formula": "Cs4CuSb2Cl12", "space_group": "C2/m", "property": "Mössbauer parameters", "of": {"nucleus": "121Sb"}, "method": {"name": "r²SCAN+rVV10", "program": "dft", "known_error": "In our tests its isomer shifts missed 16 measured ones by 0.5 mm/s on average, and its quadrupole couplings missed 83 measured ones of various elements, three of them Sb's, by 10% in the median."}, "notes": ["The parameters are for atoms at rest. Velocities are for the γ ray of 37.13 keV. They are calculated without the U, on the structure and in the magnetic order that r²SCAN+U+rVV10 gave. The coupling is eQVzz, for the ground level's tabulated quadrupole moment Q of −543 mb (Stone, IAEA, INDC(NDS)-0833, 2021).", "The hyperfine field rests on the calculated magnetic order, leaves out its orbital and dipolar parts, and isn't given as a value. At Sb in Pd₂MnSb it was 15% too large (Phys. Rev. C 13, OSTI 7362589).", "The isomer shift is against InSb, from the density at the nucleus by a straight line that is fitted to the measured shifts of 16 sites. In our tests that line put InSb itself at +0.47 mm/s, and not at zero. How well it ranks similar crystals hasn't been tested.", "Spin–orbit coupling is left out, which can move the gradients at and beside Sb. In our tests it moved some heavy elements' by next to nothing, and Bi's in Bi₂Se₃ by over half.", "The gradients are those of the magnetic state, whose order, uneven filling of the orbitals or slight distortion can give a site a gradient or an asymmetry that the structure's symmetry forbids.", "The remaining notes are on the crystal's structure and ground state.", "In our tests on five chlorides and bromides, the gap in r²SCAN with a U was up to 1.5 eV too narrow.", "r²SCAN+U+rVV10 can choose the wrong magnetic order, or give one to a crystal that really has none."], "caution": "The crystal's structure or ground state is in some doubt; see the notes after the results.", "values": {"sites": {"Sb": {"isomer_shift_mm_per_s": -8.22, "quadrupole_coupling_mm_per_s": 3.23, "Vzz_1e21_V_per_m2": -7.36, "asymmetry": 0.42, "Vzz_axis": "at 47° to its shortest bond (to Cl)", "contact_hyperfine_field_T": null}}}, "structure": {"cell": {"a": 12.931, "b": 7.276, "c": 12.915, "beta": 111.75}, "sites": [["Cs", "4i", 0.1233, 0, 0.3725], ["Cs", "4i", 0.3742, 0, 0.1229], ["Cu", "2a", 0, 0, 0], ["Sb", "4i", 0.2508, 0, 0.7446], ["Cl", "4i", 0.1269, 0, 0.8692], ["Cl", "4i", 0.3703, 0, 0.6242], ["Cl", "8j", 0.1131, 0.2263, 0.1133], ["Cl", "8j", 0.1302, 0.2423, 0.6273]], "relaxed_in": "r²SCAN+U+rVV10 (U = 3 eV on Cu)", "starting_structure": "a calculated one from the Materials Project"}, "ground_state": {"method": "r²SCAN+U+rVV10", "program": "dft", "energy_above_hull_meV_per_atom": 0, "magnetic_order": "antiferromagnetic"}, "notes_on_the_results": {"notes": ["At Sb the calculation gives a contact hyperfine field of size 1.6 T.", "By Löwdin's projections, Sb's valence shell holds 1.86 s and 2.00 p electrons, of which the p orbital along the axis of Vzz holds 0.70 electrons, and the two across it 0.65 each on average. These counts move charge from anions to cations, so they compare only between sites with like neighbours, and to about 0.03 electron. In our tests an imbalance of under 0.2 electron followed the gradient poorly. In a few test crystals an s electron was worth about −19 mm/s of shift, and a p electron +1.", "The remaining notes are on the crystal's structure and ground state.", "The electrons with a U may settle in several states, and this is the lowest that a search found in this cell."]}, "run_times": {"this_property": ["r²SCAN+rVV10 single point, 3 runs (38 atoms, spin-polarised): from 78 s (12 k-points) to 5.8 min (36 k-points) on 16 vCPUs, summing to 11 min.", "r²SCAN+rVV10 single point with electric field gradients (38 atoms, 36 k-points, spin-polarised): 5.7 min on 16 vCPUs (Intel Xeon).", "Together these used 4.5 vCPU-hours."]}}